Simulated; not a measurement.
{"compound": "Pb(C4H10NS)2", "formula": "C8H20N2PbS2", "g_per_mol": 415.6, "ligands_with_charges_guessed_from_their_bond_lengths": {"C4H10NS": "CN(C)CC[S-], bound by 1 N and 1 S"}, "crystal": "The start is a measured structure (at 100 K, Khrustalev et al., 2010, doi:10.1039/c0dt00783h; COD 7026850). As it's used here, it's in P2_12_12_1 and is made of molecules, with 4 C8H20N2PbS2 in a primitive cell.", "method": "Plane-wave PAW DFT in VASP 6.6.1, at 520 eV, without spin–orbit coupling. rev-vdW-DF2 relaxed the crystal, with its cell and in its starting symmetry unless a mode at Γ proved clearly unstable, and the free molecule. r²SCAN-D4, r²SCAN+rVV10 and, in all but the dearest crystals, PBE0-D4 are single points on those structures. The compound is taken to stay this crystal and to evaporate whole: melting, other crystal forms, the loss of a ligand and decomposition weren't calculated, so a value doesn't show that it can be sublimed. Each molecule is in a cube that keeps it over 9 Å from its images, with a dipole correction. The crystal's k-mesh is 2×2×2 for its energies, in a primitive cell of 10.4×10.7×11.5 Å, and repeats over at least 10.5 Å for its relaxation. PBE0's exact exchange is cut off at 7 Å in both phases. No larger or smaller molecule was tried in the vapour. Every method shares rev-vdW-DF2's harmonic vibrations. The crystal has no thermal expansion or disorder, which overstates the entropy of sublimation and the pressure. The gas is ideal, with one conformer and any mirror image. Above its melting point the real pressure is the liquid's, which is lower. The vibrations come from finite differences, of 0.007 Å in the gas and 0.007 Å in the crystal, in a cell of 264 atoms at one k-point, with Phonopy and no dipole–dipole correction. Imaginary modes count as real, and none as under 8 cm⁻¹. By our own approximation, each group that can turn has a weak further spring, so that its entropy tends to a free rotor's and doesn't grow without limit.", "known_errors": ["In a check against measurements, rev-vdW-DF2 met our marks for enthalpies and temperatures, but missed our mark for changes between like compounds. They're mostly halides, carbonyls, cyclopentadienyls and β-diketonates, with no amide or alkoxide. Some vibrations, single points and gases' shapes were redone after its first scores.", "On 69 measured crystals the enthalpy's mean error was 13% in rev-vdW-DF2, 13% in r²SCAN-D4, 19% in r²SCAN+rVV10 and 11% in PBE0-D4, with biases of +8%, +3%, +17% and +3%. Part of that is the measurements', as two of one compound differ by 13% on average, in the 39 that have several. In rev-vdW-DF2 the change between 92 like pairs was off by 14 kJ/mol (81% of its mean size), with the right sign in 40 of the 53 changes of 10 kJ/mol or more.", "On 29, the kelvins at which a measured pressure is reached were off by 8%, 12%, 8% and 12%, in that order of methods, and the pressures by a mean 1.0, 1.6, 1.0 and 1.7 powers of ten. For the 16 metal-organics, hypothetical packings included, log10 of the calculated pressure over the measured one averaged +1.2, +1.9, +0.1 and +2.4, and 9 M(acac)3's entropies of sublimation were 12 to 20% too high, which r²SCAN+rVV10's high enthalpies offset.", "Hypothetical packings were off by 24% in 25 enthalpies and 15% in 6 temperatures, in rev-vdW-DF2. The worst temperature, ZrBr4's, was off by -44%.", "A second DFT program, our DFT code, repeated 44 early crystals' static energies on the same structures. It differed by a mean 1.5% in r²SCAN+rVV10, but was always lower in rev-vdW-DF2: by 4 to 7% for compounds with carbon, and by up to 18% for halides.", "In small crystals, 680 eV (six tested) or finer grids (five) moved the static energies by 0.6% at most. Another 3 Å on the least vacuum and the mesh's least repeat (eleven) moved them by up to 0.3%, or 2% in SbI3. A larger cell for the vibrations moved six crystals' entropies by up to 1.6%, and their lowest optical modes by up to 7%, but in 39 whose first cell had forces of over 0.04 eV/Å it moved the entropy by up to 6%, and in 17 of those a low mode by 10 to 58%. ", "For a random 30 early molecules of over 35 atoms, a longer search of the gas's shapes, from another seed, gained at most 0.6 kJ/mol (0.3% of the static energy). "], "spin": {"net_unpaired_electrons": "0", "about": "No other spin of the crystal's own molecule was calculated."}, "sublimation": [{"change": "Pb(C4H10NS)2, crystal → Pb(C4H10NS)2, gas", "static_energy_kJ_per_mol": {"rev-vdW-DF2": 128.7, "r²SCAN-D4": 119.5, "r²SCAN+rVV10": 133.3, "PBE0-D4": 121.6, "range": "13.8 kJ/mol, 11% of their mean size"}, "enthalpy_at_298_K_kJ_per_mol": {"rev-vdW-DF2": 125.1, "r²SCAN-D4": 115.9, "r²SCAN+rVV10": 129.6, "PBE0-D4": 118.0, "range": "13.7 kJ/mol, 11% of their mean size"}, "entropy_at_298_K_and_1_bar_J_per_mol_K": 220, "zero_point_change_kJ_per_mol": -1.8}], "vapour_pressure_over_the_crystal": {"°C": [25, 125, 175, 225], "log10_Pa": {"r²SCAN-D4": [-3.8, 1.3, 2.9, 4.3], "r²SCAN+rVV10": [-6.2, -0.5, 1.3, 2.8], "PBE0-D4": [-4.2, 1.0, 2.7, 4.1]}, "K_at_which_it_is_133_Pa_(1_Torr)": {"rev-vdW-DF2": 456, "r²SCAN-D4": 422, "r²SCAN+rVV10": 473, "PBE0-D4": 430, "range": "51 K, 11% of their mean size"}}, "parts_of_the_first_static_energy_kJ_per_mol": {"parting_the_rigid_molecules_in_rev-vdW-DF2": 136.3, "their_relaxing_in_the_gas_in_rev-vdW-DF2": -7.5, "the_D4_term_of_r²SCAN-D4": 65.8, "the_D4_term_of_PBE0-D4": 113.8}, "in_rev-vdW-DF2": {"mean_bonds_Å": {"measured": {"Pb–S": 2.633, "Pb–N": 2.615}, "relaxed_crystal": {"Pb–S": 2.691, "Pb–N": 2.652}, "gas": {"Pb–S": 2.642, "Pb–N": 2.679}}, "crystal": {"density_g_per_cm3": 2.17, "short_contacts_between_molecules_Å": {"S···H": 2.78, "H···H": 2.17, "C···H": 2.82, "Pb···S": 3.89}, "lowest_optical_modes_at_Γ_cm-1": "22 22 30 31 31 33 38 38 44 49 50 52", "space_group": "P2_12_12_1", "hall_symbol": "P 2ac 2ab", "cell_Å_and_degrees": [10.405, 10.668, 11.46, 90.0, 90.0, 90.0], "fractional_sites": "Pb 0.4138 0.4969 0.7518; S 0.3893 0.3433 0.5680; S 0.4222 0.7025 0.6144; N 0.1623 0.5048 0.7057; N 0.6602 0.5188 0.7034; C 0.1002 0.4114 0.7810; C 0.1088 0.6299 0.7282; C 0.2143 0.3506 0.5468; C 0.5788 0.6657 0.5503; C 0.1511 0.4738 0.5809; C 0.7234 0.5201 0.8183; C 0.7034 0.4114 0.6337; C 0.6809 0.6387 0.6418; H 0.9965 0.4016 0.7599; H 0.1098 0.4400 0.8730; H 0.1460 0.3195 0.7703; H 0.0074 0.6361 0.6983; H 0.1654 0.7007 0.6808; H 0.1111 0.6500 0.8226; H 0.1961 0.3364 0.4529; H 0.1675 0.2711 0.5915; H 0.5686 0.5863 0.4893; H 0.6097 0.7477 0.4992; H 0.1964 0.5513 0.5320; H 0.0474 0.4700 0.5560; H 0.8285 0.5354 0.8097; H 0.7067 0.4299 0.8624; H 0.6823 0.5966 0.8712; H 0.8086 0.4154 0.6172; H 0.6529 0.4100 0.5495; H 0.6800 0.3245 0.6809; H 0.7780 0.6389 0.6007; H 0.6776 0.7135 0.7081"}, "gas": {"Pb(C4H10NS)2": {"search": "The learned potential OrbMol-v2 relaxed 32 shaken starts, with any groups turned, and no other isomer tried. DFT relaxed the shape that it has in the crystal's start, and the potential's lowest. They ended within 0.3 kJ/mol.", "ligand_atoms_at_bonding_distance": "Pb has 2 N and 2 S", "dipole_D": 2.36, "symmetry_within_0.3_Å": {"symmetry_number": 1, "is_chiral": true}, "lowest_modes_cm-1": "40 57 60 69 100 106 120 138 151 163 173 222", "structure_Å": "Pb 0.423 0.110 0.460; S -1.720 1.401 -0.403; S 0.300 -1.887 -1.256; N 1.338 1.522 -1.570; N -1.364 -1.604 1.588; C 1.809 2.806 -1.041; C 2.426 0.805 -2.247; C -1.030 2.315 -1.836; C -1.395 -2.389 -0.785; C 0.186 1.671 -2.481; C -0.813 -1.992 2.891; C -2.660 -0.936 1.763; C -1.485 -2.772 0.688; H 1.025 3.278 -0.433; H 2.100 3.500 -1.857; H 2.686 2.633 -0.401; H 2.813 1.384 -3.110; H 2.052 -0.165 -2.603; H 3.254 0.635 -1.543; H -1.825 2.359 -2.597; H -0.819 3.355 -1.541; H -2.101 -1.577 -1.027; H -1.661 -3.263 -1.401; H -0.074 0.657 -2.828; H 0.495 2.276 -3.364; H -0.736 -1.107 3.539; H 0.190 -2.423 2.757; H -1.456 -2.740 3.401; H -3.378 -1.596 2.293; H -3.076 -0.661 0.785; H -2.528 -0.013 2.347; H -2.444 -3.295 0.898; H -0.665 -3.469 0.917"}}}, "run_times": ["r²SCAN single point on a molecule, to choose its spin, in VASP (33 atoms): 66 s on 16 vCPUs (AMD EPYC).", "rev-vdW-DF2 relaxation of a crystal and its cell in VASP (132 atoms): 346 s on 16 vCPUs (AMD EPYC).", "rev-vdW-DF2 force constants of a crystal by finite differences in VASP, 9 runs (264 atoms): 2,310 to 3,129 s each on 32 vCPUs (AMD EPYC, Intel Xeon).", "phonons and free energies from the force constants, in Phonopy (132 atoms): 6 s on 4 vCPUs (AMD EPYC).", "single points on a crystal, up to r²SCAN+rVV10, in VASP (132 atoms): 278 s on 16 vCPUs (AMD EPYC).", "single points on a crystal, up to PBE0, in VASP (132 atoms): 1,882 s on 16 vCPUs (Intel Xeon).", "rev-vdW-DF2 single point on a molecule in its crystal's shape, in VASP (33 atoms): 94 s on 16 vCPUs (AMD EPYC).", "a search of a molecule's shapes, with the learned potential OrbMol-v2 (33 atoms): 60 s on 8 vCPUs (Intel Xeon).", "rev-vdW-DF2 relaxation of a molecule in VASP, 2 runs (33 atoms): 330 to 397 s each on 16 vCPUs (AMD EPYC, Intel Xeon).", "rev-vdW-DF2 force constants of a molecule by finite differences in VASP, 4 runs (33 atoms): 1,986 to 2,705 s each on 16 vCPUs (AMD EPYC, Intel Xeon).", "single points on a molecule, up to r²SCAN+rVV10, in VASP (33 atoms): 366 s on 16 vCPUs (AMD EPYC).", "single points on a molecule, up to PBE0, in VASP (33 atoms): 336 s on 16 vCPUs (AMD EPYC)."]}